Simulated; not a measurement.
{"formula": "Y4PtSeS2", "space_group": "P2/m", "property": "optical response and colour of a metal", "method": {"name": "r²SCAN", "program": "dft", "known_error": "In our tests on 21 metals, its reflectance near 633 nm missed the measured one by 4 percentage points in the median, but by 19 to 28 in copper, TiN and AuAl₂, and in an earlier test by 38 in VN."}, "notes": ["The spectrum is that of independent particles, without local fields or spin–orbit coupling. The free electrons' damping isn't calculated, but taken as 0.1 eV. The transitions between bands are smeared by 0.1 eV, and their lifetimes, which would smooth peaks and dips, are left out.", "A reflectance is a flat surface's at normal incidence, and the colour is that of its mirror reflection in daylight. They and ε are means over polarisations. The film is free-standing and has that mean ε, and the sunlight is AM1.5G. The sphere is far smaller than the wavelength, and a value for a range is a mean over photon energy.", "The lowest plasmon is taken as the first energy at which ε₁ rises through zero with an ε₂ under 2, or under 5 if that zero is sharp. The strongest peak of energy loss can lie far higher. Over 8 eV ε₁ often grazes zero, so the plasmon can be many eV wide, and another zero could have counted. Its energy hasn't been tested against measurement."], "values": {"unscreened_plasma_energy_of_free_electrons_eV": 2.98, "least_unscreened_plasma_energy_over_polarisations_eV": 2.76, "polarisation_of_plasmon_and_onset": "in the direction in which the crystal conducts best", "lowest_plasmon_eV": 12.64, "interband_onset_eV": null, "reflectance_percent": {"450 nm": 26, "550 nm": 30, "633 nm": 33, "650 nm": 33}, "permittivity_at_633_nm": {"ε1": 1.7, "ε2": 6.4}, "interband_ε2": {"0.5 eV": 45, "0.75 eV": 32, "1 eV": 20, "1.25 eV": 12, "1.5 eV": 7.6, "2 eV": 6.4, "3 eV": 4.8, "5 eV": 6.1}, "colour_CIELAB": {"L*": 62, "a*": 1, "b*": 7, "C*": 7}, "sunlight_absorbed_by_an_opaque_piece_percent": 54, "daylight_through_a_10_nm_film_percent": 54, "width_of_hyperbolic_range_eV": 0.0, "absorption_of_a_small_sphere_in_water_um2_per_um3": {"400 to 700 nm": 23, "700 to 1350 nm": 14}, "mean_interband_ε2_from_800_to_2500_nm": 22}, "structure": {"cell": {"a": 7.011, "b": 3.944, "c": 7.003, "beta": 109.12}, "sites": [["Y", "2m", 0.2399, 0, 0.7412], ["Y", "2n", 0.2393, 0.5, 0.2468], ["Pt", "1a", 0, 0, 0], ["Se", "1e", 0.5, 0.5, 0], ["S", "1f", 0, 0.5, 0.5], ["S", "1g", 0.5, 0, 0.5]], "relaxed_in": "r²SCAN", "starting_structure": "a calculated one from the Alexandria database"}, "ground_state": {"method": "r²SCAN", "program": "dft", "energy_above_hull_meV_per_atom": 35, "magnetic_order": "none"}, "notes_on_the_results": {"notes": ["The free electrons' plasma energy is 2.98 eV (3.3 at 46° from a, 2.8 along b and 2.8 at 27° from c). The plasmon is given for light polarised in the direction in which the crystal conducts best. That polarisation's ε₁ first rises through zero at 1.77 eV, but with an ε₂ of 5.0 that is too damped to count as a plasmon. With such a loss a zero counts only if its width is under a fifth of its energy, and this one's width is 0.79 eV. The lowest zero that is sharp, or has little loss, is the plasmon at 12.64 eV.", "Up to 8 eV, the mean ε₂ of the transitions between bands has a local peak of 8.6 at 6.0 eV. For light polarised in the direction in which the crystal conducts best, the ε₂ of the transitions between bands is already over 1 at 0.3 eV, the lowest energy that is looked at, so no onset is given. A clear window, in which it stays under 1 just above the plasmon, is looked for only where the plasmon lies under 5 eV.", "At 633 nm, by axis, ε is −1.4 + 5.2i along b, 1.9 + 5.6i at 50° from a and 4.7 + 8.4i at 31° from c. Depending on the polarisation, the reflectance runs from 27 to 39%, a contrast of 12 points.", "Between 0.5 and 5 eV, a small sphere of it in water absorbs with its most prominent peak at 1.76 eV, where its cross-section for each volume is 24 μm² per μm³ and ε is −3.7 + 5.7i for the polarisation that absorbs most. By 5 eV that cross-section has risen further, to 33. The sphere's plasmon needs ε₁ near −3.5 and a small ε₂.", "From 6.48 eV to 7.45 eV, ε₁ is negative for one polarisation and positive for another, and that is the widest of several such stretches. But to count as hyperbolic it has to be larger in size than ε₂ in both, and no such range is 0.05 eV wide. Within that stretch it comes nearest at 7.04 eV, where ε is −0.91 + 6.4i along b and 1.0 + 7.2i along c."]}, "run_times": {"this_property": ["r²SCAN single point with independent-particle optics (8 atoms, 324 k-points, 123 bands, k·p interpolation between the k-points): 2.2 min on 4 vCPUs (AMD EPYC)."]}}